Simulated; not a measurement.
{"material": "amorphous SiO₂/largely crystalline HfO₂ with an oxide layer of 75% Ge and 25% Sc", "family": "dipole layers between amorphous silica and largely crystalline hafnia", "design": {"dopant": "Ge", "codopant": "Sc", "share": 25}, "added_cations_1e14_per_cm2": {"Ge": 5.44, "Sc": 1.81}, "method": "Learned potentials made this structure. NEP89 quenched the two films, and PET-MAD relaxed them, and then, with every mass set to 25 u, melted the middle of the stack at 5000 K, held it at 3200 K for 4.5 ps, cooled it to 1400 K in 9 ps and then to 100 K, and relaxed it. r²SCAN at 500 eV (PAW, Γ point, dipole correction) then relaxed it for up to 12 steps, towards 0.12 eV/Å. Atoms tagged 0 stayed where the potentials put them, and those tagged 2 moved as one body. The undoped stacks' and crystalline oxides' values were calculated beforehand in the DFT code, with the same PAW files. A threshold shift is the vacuum step of a blank, which is the same stack with a layer of HfO₂, less this stack's.", "check_against_measurements": "This method missed its check: for six elements, differences between mean shifts were 0.32 V off, where 0.25 was allowed and predicting no change gives 0.44. That supports a large change's direction, and not its size. The other quantities are unchecked. No measured shift was compared for Ge. Measured with Sc alone, in other stacks: −0.05 V for a whole film of its oxide, with fixed charge taken out (Adachi et al., ECS Transactions 11(4), 157, 2007).", "limits": "There is no silicon channel, gate metal or fixed charge, and the layer was put at the interface by hand. The potentials have no explicit long-range electrostatics. PET-MAD's energies favour large dipoles more than r²SCAN's do, so it probably exaggerates differences between layers. The slab's free faces can set its gap. The melt's height is fixed by an assumed volume for each oxide, which the added thickness mostly repeats.", "note": "This is one small glass. Its step scatters from glass to glass by 0.6 to 1.2 V, depending on the layer, so only the mean of many is a prediction. A state's shares are as the DFT code divides it among the atoms, and another division would give other shares.", "zero_of_the_shifts": "The blank only adds HfO₂ to HfO₂, which should shift nothing, yet its vacuum step lies 0.26 ± 0.05 V from that of the stack with no layer, for an unknown cause. So the zero of these shifts is unsure by about that much, and those from the blank were mostly more negative than the measured ones. This layer's mean shift is negative from the blank and positive from the stack with no layer, so the calculation doesn't show which way it moves a threshold.", "threshold_shift_of_all_cells_V": {"mean": -0.176, "standard_error": 0.079, "cells": 125, "mean_from_the_stack_with_no_layer": 0.093}, "r2SCAN": {"vacuum_step_hafnia_less_silica_eV": -0.387, "slab_gap_eV": 3.126, "highest_filled_state_shares": {"O": 0.95, "Si": 0.0, "Hf": 0.05, "Ge": 0.0, "Sc": 0.0}, "lowest_empty_state_shares": {"O": 0.59, "Si": 0.1, "Hf": 0.02, "Ge": 0.28, "Sc": 0.01}, "threshold_shift_V": -1.438, "largest_force_left_eV_per_angstrom": 0.051, "dopants": {"Ge": {"effective_coordination_number": 3.9, "oxygen_bond_angstrom": 1.748, "share_of_its_oxygens_on_Si": 0.4, "share_of_its_oxygens_on_Hf": 0.4}, "Sc": {"effective_coordination_number": 5.47, "oxygen_bond_angstrom": 2.088, "share_of_its_oxygens_on_Si": 0.0, "share_of_its_oxygens_on_Hf": 0.92}}, "Si_O_Si_bridges": 43, "oxygens_on_one_Si": 10, "O_O_bonds": 0}, "structure_from_the_learned_potentials": {"cell_angstrom": [10.5, 10.5, 29.0], "elements": "O Si O O O O O O Si Si O O O Si O O O Si O O Si O O O Si Si O Si Si Si Si O O O O O O Si Si O Si O Si O O O O O Si Si O O O Si O O O Si O O Si O Si O O Si Si O O O O O Hf O O O Hf O O O O O O O O O Hf O Hf O O O O O O O Hf O O O O O Hf O Hf O O O Hf O Hf Hf Hf O O O Hf O Hf Hf O O O Hf Hf O Hf O Hf O O Hf O O O Hf O Hf Hf Hf O Hf O O Ge O Ge Sc Ge O O O O Ge Ge O Ge O O O O O O O O O Sc", "tags": "11000011000111110101000110110001100010001001010111000100100101010110100021211122221122221212212211122111121222221212111121122122212211111212211111111111111111111111111", "positions_angstrom": [[1.119, 1.627, 12.474], [0.741, 1.154, 9.198], [7.84, 9.416, 5.66], [8.157, 5.403, 7.45], [1.144, 0.239, 5.907], [3.814, 4.537, 5.648], [5.414, 5.823, 9.931], [6.662, 0.925, 9.747], [5.002, 1.686, 6.182], [2.759, 5.348, 6.61], [5.724, 2.92, 5.437], [4.592, 9.814, 10.072], [7.0, 8.822, 10.21], [4.352, 9.226, 11.572], [4.441, 5.016, 12.06], [8.978, 7.653, 15.699], [7.448, 3.324, 8.958], [9.687, 5.226, 11.348], [1.737, 1.59, 8.029], [3.195, 10.028, 12.386], [8.158, 5.497, 5.822], [0.932, 2.723, 5.709], [3.029, 6.828, 6.029], [9.384, 5.035, 9.767], [9.876, 8.269, 11.73], [9.995, 9.21, 8.713], [9.846, 8.639, 10.174], [1.182, 2.971, 11.353], [6.322, 9.556, 6.226], [4.019, 7.942, 6.644], [8.679, 4.283, 8.5], [4.015, 7.619, 11.456], [10.206, 6.699, 11.77], [1.177, 5.092, 6.509], [6.14, 9.698, 7.844], [0.122, 8.522, 5.664], [10.124, 0.228, 14.527], [4.744, 5.787, 8.506], [5.435, 4.437, 5.891], [9.903, 0.354, 8.762], [5.06, 6.357, 11.42], [5.652, 0.36, 5.566], [0.051, 3.935, 6.287], [5.216, 1.524, 15.298], [9.838, 3.474, 7.682], [5.167, 3.016, 10.281], [8.956, 8.503, 7.7], [1.608, 0.183, 10.196], [5.586, 5.203, 16.601], [6.156, 2.345, 9.14], [4.578, 7.365, 8.081], [5.369, 8.294, 5.812], [9.338, 4.465, 5.333], [6.957, 8.454, 11.808], [8.583, 6.984, 5.422], [2.973, 9.179, 6.554], [0.355, 2.446, 10.087], [1.333, 9.26, 6.511], [5.412, 1.902, 7.728], [2.728, 3.215, 11.076], [9.041, 8.372, 6.078], [4.422, 2.641, 12.956], [1.845, 1.586, 6.409], [6.442, 6.924, 12.038], [5.596, 4.886, 7.453], [4.266, 3.461, 11.571], [6.1, 9.936, 9.426], [3.397, 1.702, 6.0], [0.538, 9.161, 12.441], [3.217, 5.222, 8.193], [0.969, 8.95, 8.067], [6.674, 5.241, 5.192], [6.451, 7.723, 23.381], [4.022, 9.453, 19.866], [10.408, 5.985, 23.754], [1.249, 2.448, 19.996], [2.63, 5.75, 18.094], [4.024, 2.368, 20.218], [2.35, 9.481, 23.802], [5.154, 9.472, 23.751], [2.668, 4.226, 21.978], [10.449, 4.236, 21.791], [1.296, 9.578, 19.803], [6.502, 2.531, 19.652], [2.35, 5.975, 23.796], [7.924, 0.726, 21.99], [6.45, 0.724, 23.378], [7.596, 9.477, 23.808], [5.482, 10.453, 16.418], [10.455, 0.728, 21.794], [4.635, 6.249, 17.448], [10.4, 2.488, 23.745], [2.674, 0.726, 21.987], [6.611, 6.121, 15.704], [5.205, 7.718, 21.793], [7.927, 7.731, 21.997], [2.741, 9.611, 18.224], [3.977, 9.254, 16.71], [2.179, 7.694, 18.426], [5.197, 4.222, 21.785], [2.344, 2.48, 23.797], [9.217, 4.311, 18.083], [5.456, 0.689, 19.672], [6.648, 9.153, 15.458], [7.991, 2.705, 18.183], [10.457, 7.742, 21.802], [0.804, 9.23, 16.522], [7.921, 4.232, 21.985], [3.788, 5.975, 22.268], [7.591, 2.477, 23.796], [9.039, 5.981, 22.281], [1.2, 4.229, 23.374], [2.729, 2.457, 18.65], [5.203, 0.719, 21.79], [9.312, 9.521, 20.27], [5.153, 5.968, 23.747], [5.537, 7.529, 19.591], [9.182, 2.462, 19.945], [0.442, 7.601, 19.805], [10.499, 4.276, 19.671], [5.149, 2.476, 23.744], [6.743, 3.67, 14.02], [4.639, 4.318, 15.553], [1.206, 7.731, 23.385], [1.201, 0.73, 23.379], [4.032, 6.069, 20.054], [3.79, 9.476, 22.273], [7.596, 5.974, 23.806], [9.034, 2.481, 22.271], [1.391, 3.941, 17.858], [10.406, 9.489, 23.765], [3.784, 2.476, 22.267], [3.851, 4.069, 18.338], [9.408, 0.363, 18.116], [6.527, 9.397, 19.975], [0.012, 0.675, 16.458], [1.513, 0.904, 17.864], [6.446, 4.225, 23.373], [0.12, 0.681, 19.743], [9.043, 9.481, 22.285], [2.675, 7.728, 21.99], [5.412, 4.314, 19.65], [1.421, 5.749, 19.722], [9.522, 6.012, 20.25], [1.591, 10.406, 11.891], [9.104, 2.269, 16.519], [7.268, 7.678, 16.156], [10.356, 4.111, 16.374], [10.464, 7.68, 16.656], [5.754, 9.394, 12.401], [4.111, 0.931, 18.101], [9.717, 7.893, 18.256], [6.849, 7.976, 17.867], [8.365, 4.008, 13.642], [10.405, 1.808, 13.938], [6.754, 0.557, 17.927], [5.216, 3.035, 14.489], [9.066, 2.462, 13.088], [0.834, 2.463, 15.28], [6.425, 4.148, 17.593], [8.327, 4.872, 12.122], [0.878, 6.163, 16.629], [9.39, 4.724, 14.789], [8.441, 8.615, 12.405], [6.579, 5.92, 19.828], [0.424, 4.266, 11.887], [8.088, 9.388, 18.716]]}, "structure_after_r2SCAN": {"cell_angstrom": [10.5, 10.5, 29.0], "elements": "O Si O O O O O O Si Si O O O Si O O O Si O O Si O O O Si Si O Si Si Si Si O O O O O O Si Si O Si O Si O O O O O Si Si O O O Si O O O Si O O Si O Si O O Si Si O O O O O Hf O O O Hf O O O O O O O O O Hf O Hf O O O O O O O Hf O O O O O Hf O Hf O O O Hf O Hf Hf Hf O O O Hf O Hf Hf O O O Hf Hf O Hf O Hf O O Hf O O O Hf O Hf Hf Hf O Hf O O Ge O Ge Sc Ge O O O O Ge Ge O Ge O O O O O O O O O Sc", "tags": "11000011000111110101000110110001100010001001010111000100100101010110100021211122221122221212212211122111121222221212111121122122212211111212211111111111111111111111111", "positions_angstrom": [[1.264, 1.489, 12.494], [0.776, 1.111, 9.218], [7.84, 9.416, 5.66], [8.157, 5.403, 7.45], [1.144, 0.239, 5.907], [3.814, 4.537, 5.648], [5.42, 5.769, 9.921], [6.708, 0.899, 9.722], [5.002, 1.686, 6.182], [2.759, 5.348, 6.61], [5.724, 2.92, 5.437], [4.669, 9.728, 10.11], [7.092, 8.81, 10.196], [4.452, 9.116, 11.61], [4.661, 4.891, 12.125], [8.937, 7.231, 15.692], [7.448, 3.324, 8.958], [9.632, 5.059, 11.432], [1.737, 1.59, 8.029], [3.278, 9.917, 12.379], [8.158, 5.497, 5.822], [0.932, 2.723, 5.709], [3.029, 6.828, 6.029], [9.334, 4.951, 9.831], [9.932, 8.159, 11.695], [9.995, 9.21, 8.713], [9.89, 8.54, 10.136], [1.243, 2.89, 11.43], [6.322, 9.556, 6.226], [4.019, 7.942, 6.644], [8.679, 4.283, 8.5], [4.141, 7.504, 11.524], [10.076, 6.568, 11.806], [1.177, 5.092, 6.509], [6.14, 9.698, 7.844], [0.122, 8.522, 5.664], [10.354, -0.153, 14.434], [4.744, 5.787, 8.506], [5.435, 4.437, 5.891], [9.903, 0.354, 8.762], [5.194, 6.254, 11.45], [5.652, 0.36, 5.566], [0.051, 3.935, 6.287], [5.091, 0.952, 15.197], [9.838, 3.474, 7.682], [5.179, 2.949, 10.271], [8.956, 8.503, 7.7], [1.653, 0.101, 10.163], [5.655, 4.609, 16.666], [6.178, 2.317, 9.136], [4.578, 7.365, 8.081], [5.369, 8.294, 5.812], [9.338, 4.465, 5.333], [7.07, 8.405, 11.792], [8.583, 6.984, 5.422], [2.973, 9.179, 6.554], [0.434, 2.381, 10.141], [1.333, 9.26, 6.511], [5.412, 1.902, 7.728], [2.779, 3.225, 11.176], [9.041, 8.372, 6.078], [4.527, 2.422, 12.908], [1.845, 1.586, 6.409], [6.617, 6.844, 11.96], [5.596, 4.886, 7.453], [4.349, 3.361, 11.615], [6.154, 9.902, 9.436], [3.397, 1.702, 6.0], [0.71, 8.946, 12.314], [3.217, 5.222, 8.193], [0.969, 8.95, 8.067], [6.674, 5.241, 5.192], [6.415, 7.07, 23.391], [4.002, 8.819, 19.821], [10.371, 5.332, 23.764], [1.252, 1.805, 20.013], [2.694, 5.139, 18.258], [4.019, 1.71, 20.218], [2.313, 8.828, 23.812], [5.118, 8.819, 23.761], [2.631, 3.572, 21.988], [10.412, 3.584, 21.801], [1.273, 8.97, 19.778], [6.515, 1.857, 19.626], [2.314, 5.322, 23.806], [7.887, 0.074, 22.0], [6.413, 0.071, 23.388], [7.559, 8.824, 23.818], [5.382, 9.906, 16.387], [10.418, 0.075, 21.804], [4.718, 5.649, 17.546], [10.363, 1.835, 23.755], [2.637, 0.073, 21.996], [6.653, 5.53, 15.735], [5.168, 7.065, 21.803], [7.89, 7.078, 22.007], [2.697, 8.989, 18.192], [3.915, 8.662, 16.656], [2.163, 7.076, 18.42], [5.161, 3.57, 21.795], [2.307, 1.827, 23.806], [9.235, 3.609, 18.122], [5.424, 0.025, 19.671], [6.542, 8.561, 15.46], [8.055, 1.973, 18.194], [10.42, 7.089, 21.812], [0.749, 8.666, 16.533], [7.884, 3.579, 21.995], [3.752, 5.322, 22.278], [7.554, 1.824, 23.806], [9.002, 5.328, 22.291], [1.164, 3.576, 23.384], [2.726, 1.843, 18.663], [5.167, 0.066, 21.8], [9.291, 8.896, 20.264], [5.116, 5.315, 23.756], [5.535, 6.881, 19.585], [9.18, 1.814, 19.994], [0.403, 6.988, 19.82], [10.499, 3.663, 19.712], [5.112, 1.823, 23.754], [6.943, 2.861, 14.164], [4.722, 3.777, 15.57], [1.169, 7.078, 23.394], [1.164, 0.076, 23.389], [3.995, 5.418, 20.043], [3.753, 8.823, 22.283], [7.559, 5.321, 23.816], [8.997, 1.828, 22.281], [1.421, 3.393, 17.949], [10.369, 8.836, 23.775], [3.748, 1.824, 22.277], [3.902, 3.419, 18.341], [9.337, -0.133, 18.125], [6.511, 8.761, 19.979], [0.013, 0.134, 16.446], [1.488, 0.328, 17.84], [6.409, 3.572, 23.383], [0.097, 0.068, 19.767], [9.006, 8.828, 22.295], [2.638, 7.075, 22.0], [5.452, 3.636, 19.665], [1.408, 5.159, 19.813], [9.493, 5.378, 20.237], [1.686, 10.288, 11.857], [9.118, 1.681, 16.43], [7.235, 7.122, 16.158], [10.399, 3.619, 16.44], [10.417, 7.108, 16.657], [5.858, 9.297, 12.421], [4.092, 0.308, 18.076], [9.691, 7.313, 18.26], [6.862, 7.344, 17.88], [8.421, 3.586, 13.701], [10.543, 1.491, 13.997], [6.702, -0.102, 17.892], [5.288, 2.512, 14.498], [9.286, 2.165, 13.047], [0.949, 2.066, 15.37], [6.475, 3.525, 17.618], [8.323, 4.563, 12.236], [0.799, 5.591, 16.653], [9.406, 4.296, 14.882], [8.542, 8.632, 12.385], [6.553, 5.279, 19.882], [0.437, 4.173, 11.929], [8.064, 8.791, 18.709]]}, "run_times": ["melt and quench of 2 cells with the learned potential PET-MAD, 64 runs (167 atoms): 2,068 to 11,118 s each on 4 vCPUs (AMD EPYC, Intel Xeon).", "r²SCAN relaxation, 128 runs (167 atoms): 99 to 1,210 s each on 16 vCPUs (AMD EPYC, Intel Xeon).", "HSE06 single point, 4 runs (167 atoms): 429 to 736 s each on 16 vCPUs (AMD EPYC)."]}